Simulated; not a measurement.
{"formula": "EuHfGe2O7", "space_group": "C2", "property": "electric field gradients and quadrupole couplings", "method": {"name": "r²SCAN", "program": "dft", "known_error": "In our tests on 74 crystals, none a known magnet or with a U, 83 quadrupole couplings lay typically 10% from the measured ones, but small ones can be far off, and in four salts with nearly degenerate d orbitals Fe's Mössbauer splittings were mostly 1.6 to 3 times too large."}, "notes": ["The gradients are for atoms at rest. Vzz is the tensor's principal value of largest size. A coupling is the size of eQVzz/h, for the isotope's tabulated quadrupole moment Q (Stone, IAEA, INDC(NDS)-0833, 2021). A site's number counts its element's sites in the structure's order.", "Spin–orbit coupling is left out, which can move the gradients at and beside Eu and Hf. In our tests it moved some heavy elements' by next to nothing, and Bi's in Bi₂Se₃ by over half.", "We haven't compared a gradient at Eu with measurement, so the known error doesn't cover it.", "The gradients are those of the magnetic state, whose order, uneven filling of the orbitals or slight distortion can give a site a gradient or an asymmetry that the structure's symmetry forbids. Where it makes a site's atoms differ, the largest is given. An NQR line leaves out the hyperfine field of that order, which would split it.", "The remaining notes are on the crystal's structure and ground state.", "r²SCAN can make the volume of a compound of divalent Eu 5% too small.", "r²SCAN can choose the wrong magnetic order in a metal."], "caution": "Some of these results are doubtful; see the notes after them.", "structure": {"cell": {"a": 7.178, "b": 8.823, "c": 4.856, "beta": 100.32}, "sites": [["Eu", "2a", 0, 0, 0], ["Hf", "2a", 0, 0.595, 0], ["Ge", "4c", 0.2169, 0.2716, 0.4267], ["O", "2b", 0, 0.1935, 0.5], ["O", "4c", 0.1208, 0.778, 0.2632], ["O", "4c", 0.1787, 0.4395, 0.2335], ["O", "4c", 0.2173, 0.6272, 0.7838]], "relaxed_in": "r²SCAN", "starting_structure": "a calculated one from the Open Quantum Materials Database"}, "values": {"sites": {"Eu": {"Vzz_1e21_V_per_m2": 24.2, "asymmetry": 0.91, "isotope": "151Eu", "quadrupole_coupling_size_MHz": 528, "highest_NQR_line_MHz": 142}, "Hf": {"Vzz_1e21_V_per_m2": -16.1, "asymmetry": 0.2, "isotope": "177Hf", "quadrupole_coupling_size_MHz": 1309, "highest_NQR_line_MHz": 279}, "Ge": {"Vzz_1e21_V_per_m2": 5.96, "asymmetry": 0.84, "isotope": "73Ge", "quadrupole_coupling_size_MHz": 28.3, "highest_NQR_line_MHz": 4.43}, "O1": {"Vzz_1e21_V_per_m2": 10.4, "asymmetry": 0.52, "Vzz_axis": "at 23° to its shortest bond (to Ge)", "isotope": "17O", "quadrupole_coupling_size_MHz": 6.44, "highest_NQR_line_MHz": 1.85}, "O2": {"Vzz_1e21_V_per_m2": 10.0, "asymmetry": 0.33, "Vzz_axis": "towards a neighbouring Ge", "isotope": "17O", "quadrupole_coupling_size_MHz": 6.2, "highest_NQR_line_MHz": 1.82}, "O3": {"Vzz_1e21_V_per_m2": 9.67, "asymmetry": 0.24, "Vzz_axis": "towards a neighbouring Ge", "isotope": "17O", "quadrupole_coupling_size_MHz": 5.98, "highest_NQR_line_MHz": 1.78}, "O4": {"Vzz_1e21_V_per_m2": 8.72, "asymmetry": 0.03, "Vzz_axis": "towards a neighbouring Ge", "isotope": "17O", "quadrupole_coupling_size_MHz": 5.4, "highest_NQR_line_MHz": 1.62}}}, "ground_state": {"method": "r²SCAN", "program": "dft", "energy_above_hull_meV_per_atom": 23, "magnetic_order": "ferromagnetic", "kind_of_order_is_decided_in_this_method": false}, "notes_on_the_results": {"notes": ["By Löwdin's projections, O1's p orbital along the axis of Vzz holds 1.51 electrons, and the two across it 1.78 each on average; O2's p orbital along the axis of Vzz holds 1.53 electrons, and the two across it 1.76 each on average; O3's p orbital along the axis of Vzz holds 1.53 electrons, and the two across it 1.76 each on average. These counts move charge from anions to cations, so they compare only between sites with like neighbours, and to about 0.03 electron. In our tests such counts followed large changes of a gradient, but not always those of about 10%.", "At Eu, Hf and Ge, a coarser mesh of k-points may change the gradient by up to a quarter, or by 0.04 × 10²¹ V/m² where it is small.", "Where the asymmetry is near 1, Vzz's sign and axis say little.", "The remaining notes are on the crystal's structure and ground state.", "Going by its formulas, the lowest mixture of competing phases holds more trivalent Eu than the crystal does. r²SCAN binds that ion too weakly, and so puts the crystal too low against that mixture.", "The magnetic order is undecided, since the lowest states are too close to rank with confidence.", "r²SCAN puts europium's filled 4f states too high, which often closes a gap, and then makes its magnetic order unreliable. In that functional the crystal's electrons nearly fill whole bands, so the real one may well be a semiconductor.", "Spin–orbit coupling takes the ground state's density of states at the Fermi level from 0.14 to 0.00 per eV per atom."]}, "run_times": {"this_property": ["r²SCAN single point with electric field gradients, 2 runs (11 atoms, spin-polarised): 1.9 min (640 k-points) and 3.1 min (1,296 k-points) on 16 vCPUs (Intel Xeon).", "r²SCAN single point (11 atoms, 640 k-points, spin-polarised): 2.1 min on 16 vCPUs (Intel Xeon).", "Together these used 1.9 vCPU-hours."]}}